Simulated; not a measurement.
{"material": "amorphous SiO₂/largely crystalline HfO₂ with an oxide layer of 75% Zr and 25% Ga", "family": "dipole layers between amorphous silica and largely crystalline hafnia", "design": {"dopant": "Ga", "codopant": "Zr", "share": 75}, "added_cations_1e14_per_cm2": {"Ga": 1.81, "Zr": 5.44}, "method": "Learned potentials made this structure. NEP89 quenched the two films, and PET-MAD relaxed them, and then, with every mass set to 25 u, melted the middle of the stack at 5000 K, held it at 3200 K for 4.5 ps, cooled it to 1400 K in 9 ps and then to 100 K, and relaxed it. r²SCAN at 500 eV (PAW, Γ point, dipole correction) then relaxed it for up to 12 steps, towards 0.12 eV/Å. Atoms tagged 0 stayed where the potentials put them, and those tagged 2 moved as one body. The undoped stacks' and crystalline oxides' values were calculated beforehand in the DFT code, with the same PAW files. A threshold shift is the vacuum step of a blank, which is the same stack with a layer of HfO₂, less this stack's.", "check_against_measurements": "This method missed its check: for six elements, differences between mean shifts were 0.32 V off, where 0.25 was allowed and predicting no change gives 0.44. That supports a large change's direction, and not its size. The other quantities are unchecked. No measured shift was compared for Ga. No measured shift was compared for Zr.", "limits": "There is no silicon channel, gate metal or fixed charge, and the layer was put at the interface by hand. The potentials have no explicit long-range electrostatics. PET-MAD's energies favour large dipoles more than r²SCAN's do, so it probably exaggerates differences between layers. The slab's free faces can set its gap. The melt's height is fixed by an assumed volume for each oxide, which the added thickness mostly repeats.", "note": "This is one small glass. Its step scatters from glass to glass by 0.6 to 1.2 V, depending on the layer, so only the mean of many is a prediction. A state's shares are as the DFT code divides it among the atoms, and another division would give other shares.", "zero_of_the_shifts": "The blank only adds HfO₂ to HfO₂, which should shift nothing, yet its vacuum step lies 0.26 ± 0.05 V from that of the stack with no layer, for an unknown cause. So the zero of these shifts is unsure by about that much, and those from the blank were mostly more negative than the measured ones. This layer's mean shift is negative from the blank and positive from the stack with no layer, so the calculation doesn't show which way it moves a threshold.", "threshold_shift_of_all_cells_V": {"mean": -0.152, "standard_error": 0.068, "cells": 128, "mean_from_the_stack_with_no_layer": 0.113}, "r2SCAN": {"vacuum_step_hafnia_less_silica_eV": -1.902, "slab_gap_eV": 4.196, "highest_filled_state_shares": {"O": 0.95, "Si": 0.01, "Hf": 0.01, "Zr": 0.02, "Ga": 0.0}, "lowest_empty_state_shares": {"O": 0.41, "Si": 0.0, "Hf": 0.57, "Zr": 0.02, "Ga": 0.0}, "threshold_shift_V": 0.44, "largest_force_left_eV_per_angstrom": 0.066, "dopants": {"Ga": {"effective_coordination_number": 4.29, "oxygen_bond_angstrom": 1.867, "share_of_its_oxygens_on_Si": 0.57, "share_of_its_oxygens_on_Hf": 0.43}, "Zr": {"effective_coordination_number": 4.61, "oxygen_bond_angstrom": 2.04, "share_of_its_oxygens_on_Si": 0.26, "share_of_its_oxygens_on_Hf": 0.57}}, "Si_O_Si_bridges": 41, "oxygens_on_one_Si": 14, "O_O_bonds": 0}, "structure_from_the_learned_potentials": {"cell_angstrom": [10.5, 10.5, 29.0], "elements": "O Si O O O O O O O O O O O Si Si Si O O Si Si O O O O Si Si O Si Si O Si O Si O O O O Si O Si Si O O O Si O O O O O Si O O O O O O O Si O Si O Si O O Si Si Si Si O O O Hf O O Hf Hf O O O O O O O O O O O O Hf O O O Hf O Hf O O O O O O Hf O Hf O O Hf Hf Hf O O Hf O O O Hf Hf O O O O Hf O Hf Hf O Hf O Hf O Hf O O Hf Hf O O O Hf O O O Hf O O Zr O Zr O O Ga O Zr O Zr O O O Zr O O Ga O Zr O O", "tags": "01100111000100001100110111110001100100111000001010010110000111100011001111121122222111212221111211212221112211212222112211212122112221122211121211111111111111111111111", "positions_angstrom": [[9.02, 7.674, 6.033], [8.684, 0.18, 17.214], [3.01, 7.48, 10.928], [6.569, 7.898, 8.643], [5.704, 0.952, 7.685], [4.085, 8.714, 13.117], [7.022, 6.308, 12.815], [2.67, 1.541, 9.87], [7.184, 9.766, 6.095], [5.627, 4.313, 5.467], [6.888, 3.154, 7.352], [9.765, 1.781, 10.999], [9.786, 10.264, 5.993], [10.114, 6.482, 6.371], [3.222, 9.884, 6.313], [6.782, 3.162, 5.724], [9.774, 7.065, 12.639], [10.254, 9.486, 11.913], [4.653, 4.762, 6.733], [9.652, 3.538, 6.008], [5.724, 6.123, 10.38], [0.488, 7.405, 10.319], [3.261, 10.345, 7.865], [5.75, 2.74, 9.741], [5.787, 5.704, 11.932], [1.938, 7.847, 9.748], [1.883, 9.473, 9.708], [9.889, 8.051, 11.318], [9.175, 4.836, 8.63], [6.327, 1.685, 5.233], [5.993, 0.391, 6.161], [7.053, 10.194, 9.925], [5.518, 9.293, 13.607], [0.166, 2.249, 5.866], [3.303, 5.57, 6.308], [8.685, 3.991, 12.229], [5.41, 5.811, 7.699], [2.508, 6.942, 6.725], [4.608, 0.111, 10.952], [5.59, 2.743, 11.35], [7.724, 8.847, 9.318], [2.224, 7.022, 8.318], [3.272, 8.268, 6.233], [9.987, 6.098, 7.963], [8.67, 9.215, 6.524], [1.891, 0.118, 5.692], [8.482, 8.038, 10.497], [4.352, 3.371, 7.569], [6.58, 1.53, 11.894], [10.084, 5.055, 5.561], [0.534, 0.724, 6.395], [9.914, 4.316, 10.005], [1.067, 7.062, 6.014], [2.216, 0.534, 12.246], [5.984, 4.106, 12.064], [8.748, 9.251, 8.145], [8.274, 3.358, 5.152], [9.363, 3.619, 7.591], [5.638, 2.512, 8.158], [4.075, 2.463, 11.833], [6.206, 0.026, 11.242], [4.429, 6.174, 12.657], [9.903, 3.355, 11.351], [4.597, 10.316, 5.593], [0.81, 0.624, 8.025], [6.348, 6.304, 8.899], [3.34, 1.105, 11.314], [3.342, 7.389, 12.523], [2.168, 0.381, 8.915], [7.698, 5.417, 8.894], [6.496, 9.334, 12.295], [0.689, 3.168, 12.428], [8.802, 4.959, 19.656], [7.272, 6.299, 20.122], [2.226, 6.558, 18.686], [1.912, 0.848, 23.416], [1.531, 10.496, 16.089], [0.078, 3.642, 20.163], [3.661, 7.247, 23.847], [3.661, 10.054, 23.788], [7.16, 10.056, 23.796], [7.163, 1.997, 23.846], [3.662, 4.804, 23.793], [8.489, 6.224, 17.816], [4.903, 3.819, 18.006], [0.184, 0.926, 19.722], [8.902, 4.851, 21.84], [0.336, 3.417, 16.287], [8.91, 7.572, 22.032], [8.911, 0.85, 23.418], [5.41, 10.099, 21.834], [3.54, 1.014, 20.155], [6.092, 8.431, 14.865], [1.72, 5.025, 19.781], [0.2, 8.867, 20.128], [1.912, 6.099, 23.42], [9.059, 1.085, 13.724], [1.904, 3.629, 18.372], [8.9, 10.1, 21.834], [7.15, 9.1, 20.128], [7.159, 4.807, 23.801], [5.41, 4.851, 21.839], [5.413, 0.849, 23.419], [5.022, 1.052, 18.15], [7.072, 7.54, 18.529], [0.342, 6.486, 16.43], [3.661, 1.995, 23.846], [0.162, 3.435, 22.32], [9.085, 10.125, 19.813], [0.198, 2.473, 18.233], [1.909, 4.846, 21.837], [3.648, 8.977, 20.09], [3.663, 8.684, 22.317], [1.912, 2.32, 22.028], [5.412, 7.572, 22.034], [1.909, 10.095, 21.833], [0.397, 7.188, 14.476], [9.314, 4.833, 16.229], [0.159, 10.054, 23.785], [0.162, 7.247, 23.846], [5.476, 6.443, 18.394], [3.491, 10.235, 15.964], [0.162, 8.684, 22.316], [5.805, 5.484, 15.418], [7.162, 3.44, 22.323], [5.201, 10.111, 19.639], [7.163, 7.248, 23.848], [3.662, 3.436, 22.32], [1.505, 9.221, 17.888], [5.575, 4.948, 19.687], [0.163, 1.995, 23.845], [8.91, 6.101, 23.423], [5.414, 2.322, 22.034], [7.12, 3.732, 20.14], [1.901, 10.244, 19.623], [5.412, 6.1, 23.424], [8.912, 2.324, 22.032], [0.16, 4.805, 23.791], [10.453, 5.04, 14.307], [3.568, 2.405, 18.738], [9.118, 3.761, 18.031], [1.911, 7.569, 22.03], [8.118, 3.529, 15.205], [7.161, 8.689, 22.32], [10.151, 0.811, 16.902], [5.614, 0.292, 14.197], [5.359, 0.096, 16.336], [10.468, 6.158, 19.713], [0.552, 7.462, 18.191], [1.206, 1.362, 14.582], [5.66, 2.203, 15.709], [6.753, 6.77, 14.658], [8.882, 9.134, 17.892], [0.197, 0.831, 12.536], [2.068, 7.056, 13.454], [7.469, 1.817, 14.445], [7.613, 0.36, 16.034], [0.604, 9.013, 15.154], [5.85, 9.181, 17.888], [4.833, 3.954, 15.979], [3.063, 3.865, 15.108], [3.687, 3.954, 20.215], [8.826, 5.505, 13.176], [8.237, 0.964, 18.587], [1.262, 3.383, 14.479], [2.073, 1.199, 17.934], [8.545, 6.42, 14.911]]}, "structure_after_r2SCAN": {"cell_angstrom": [10.5, 10.5, 29.0], "elements": "O Si O O O O O O O O O O O Si Si Si O O Si Si O O O O Si Si O Si Si O Si O Si O O O O Si O Si Si O O O Si O O O O O Si O O O O O O O Si O Si O Si O O Si Si Si Si O O O Hf O O Hf Hf O O O O O O O O O O O O Hf O O O Hf O Hf O O O O O O Hf O Hf O O Hf Hf Hf O O Hf O O O Hf Hf O O O O Hf O Hf Hf O Hf O Hf O Hf O O Hf Hf O O O Hf O O O Hf O O Zr O Zr O O Ga O Zr O Zr O O O Zr O O Ga O Zr O O", "tags": "01100111000100001100110111110001100100111000001010010110000111100011001111121122222111212221111211212221112211212222112211212122112221122211121211111111111111111111111", "positions_angstrom": [[9.02, 7.674, 6.033], [8.352, 0.244, 17.022], [2.89, 7.408, 10.922], [6.569, 7.898, 8.643], [5.704, 0.952, 7.685], [3.948, 8.67, 13.038], [6.886, 6.337, 12.729], [2.631, 1.562, 9.86], [7.184, 9.766, 6.095], [5.627, 4.313, 5.467], [6.888, 3.154, 7.352], [9.694, 1.786, 10.963], [9.786, 10.264, 5.993], [10.114, 6.482, 6.371], [3.222, 9.884, 6.313], [6.782, 3.162, 5.724], [9.685, 7.039, 12.541], [10.203, 9.472, 11.91], [4.653, 4.762, 6.733], [9.652, 3.538, 6.008], [5.636, 6.088, 10.337], [0.403, 7.453, 10.23], [3.261, 10.345, 7.865], [5.719, 2.736, 9.743], [5.653, 5.689, 11.888], [1.887, 7.848, 9.721], [1.897, 9.474, 9.711], [9.826, 8.063, 11.264], [9.175, 4.836, 8.63], [6.327, 1.685, 5.233], [5.993, 0.391, 6.161], [7.0, 10.22, 9.914], [5.334, 9.321, 13.545], [0.166, 2.249, 5.866], [3.303, 5.57, 6.308], [8.567, 3.991, 12.124], [5.41, 5.811, 7.699], [2.508, 6.942, 6.725], [4.535, 0.137, 10.937], [5.504, 2.747, 11.336], [7.69, 8.879, 9.3], [2.224, 7.022, 8.318], [3.272, 8.268, 6.233], [9.987, 6.098, 7.963], [8.67, 9.215, 6.524], [1.891, 0.118, 5.692], [8.405, 8.069, 10.492], [4.352, 3.371, 7.569], [6.498, 1.54, 11.901], [10.084, 5.055, 5.561], [0.534, 0.724, 6.395], [9.924, 4.334, 9.988], [1.067, 7.062, 6.014], [2.112, 0.563, 12.23], [5.889, 4.1, 12.072], [8.748, 9.251, 8.145], [8.274, 3.358, 5.152], [9.363, 3.619, 7.591], [5.638, 2.512, 8.158], [3.997, 2.474, 11.831], [6.129, 0.031, 11.221], [4.286, 6.107, 12.628], [9.826, 3.363, 11.306], [4.597, 10.316, 5.593], [0.81, 0.624, 8.025], [6.348, 6.304, 8.899], [3.256, 1.12, 11.316], [3.2, 7.33, 12.509], [2.168, 0.381, 8.915], [7.698, 5.417, 8.894], [6.389, 9.353, 12.29], [0.591, 3.218, 12.385], [8.352, 5.115, 19.474], [6.83, 6.481, 19.956], [1.811, 6.732, 18.598], [1.45, 1.078, 23.262], [1.231, 10.567, 16.006], [-0.394, 3.83, 20.019], [3.199, 7.477, 23.693], [3.199, 10.284, 23.634], [6.698, 10.286, 23.642], [6.701, 2.227, 23.692], [3.2, 5.035, 23.639], [8.002, 6.32, 17.631], [4.543, 3.961, 17.873], [-0.255, 1.09, 19.579], [8.44, 5.081, 21.686], [-0.023, 3.467, 16.164], [8.449, 7.803, 21.878], [8.449, 1.081, 23.264], [4.948, 10.329, 21.68], [3.112, 1.232, 20.019], [5.918, 8.494, 14.811], [1.263, 5.184, 19.628], [-0.241, 9.049, 19.987], [1.45, 6.329, 23.266], [8.876, 1.146, 13.634], [1.458, 3.767, 18.253], [8.439, 10.33, 21.68], [6.711, 9.286, 19.982], [6.698, 5.037, 23.647], [4.949, 5.081, 21.685], [4.951, 1.08, 23.265], [4.616, 1.232, 18.009], [6.623, 7.673, 18.354], [0.016, 6.536, 16.356], [3.2, 2.225, 23.692], [-0.299, 3.666, 22.166], [8.649, 10.279, 19.659], [-0.227, 2.593, 18.08], [1.447, 5.077, 21.683], [3.215, 9.188, 19.943], [3.202, 8.915, 22.163], [1.451, 2.55, 21.874], [4.95, 7.802, 21.88], [1.447, 10.326, 21.679], [0.206, 7.217, 14.405], [8.98, 4.91, 16.08], [-0.302, 10.285, 23.631], [-0.299, 7.477, 23.692], [4.995, 6.633, 18.254], [3.187, 10.362, 15.869], [-0.3, 8.914, 22.162], [5.645, 5.612, 15.376], [6.7, 3.67, 22.169], [4.78, 10.296, 19.481], [6.701, 7.479, 23.694], [3.201, 3.666, 22.166], [1.145, 9.364, 17.793], [5.119, 5.138, 19.536], [-0.298, 2.226, 23.691], [8.448, 6.331, 23.269], [4.952, 2.553, 21.88], [6.667, 3.913, 19.988], [1.481, 10.442, 19.492], [4.951, 6.33, 23.27], [8.45, 2.554, 21.878], [-0.301, 5.035, 23.637], [10.242, 5.081, 14.215], [3.15, 2.586, 18.582], [8.699, 3.875, 17.868], [1.45, 7.8, 21.876], [7.842, 3.634, 14.963], [6.699, 8.92, 22.166], [9.814, 0.888, 16.754], [5.303, 0.341, 14.07], [5.05, 0.269, 16.206], [10.005, 6.328, 19.522], [0.147, 7.627, 18.051], [0.966, 1.424, 14.496], [5.448, 2.312, 15.559], [6.598, 6.854, 14.55], [8.534, 9.222, 17.74], [0.077, 0.835, 12.519], [1.936, 7.031, 13.466], [7.239, 1.876, 14.238], [7.309, 0.4, 15.823], [0.353, 9.056, 15.062], [5.461, 9.363, 17.752], [4.642, 4.071, 15.855], [2.821, 3.918, 15.112], [3.24, 4.156, 20.055], [8.669, 5.516, 13.064], [7.837, 1.06, 18.355], [1.036, 3.445, 14.427], [1.678, 1.343, 17.796], [8.382, 6.52, 14.776]]}, "run_times": ["melt and quench of 2 cells with the learned potential PET-MAD, 64 runs (167 atoms): 3,161 to 8,061 s each on 4 vCPUs (AMD EPYC).", "r²SCAN relaxation, 128 runs (167 atoms): 102 to 1,540 s each on 16 vCPUs (AMD EPYC, Intel Xeon).", "HSE06 single point, 4 runs (167 atoms): 429 to 644 s each on 16 vCPUs (AMD EPYC)."]}